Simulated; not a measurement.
{"formula": "SiSeS", "space_group": "P2_1/c", "property": "surface energy and band edges", "of": {"face": "(1 0 0)", "termination": "Se, with S at 0.37 Å beneath it as cut"}, "method": {"name": "r²SCAN+rVV10 on a slab, with HSE06 for the band edges that are marked so", "program": "dft", "known_error": "In our tests on ten faces, ionisation energies were on average 0.4 eV off in HSE06 and 0.8 in r²SCAN, and up to 1.1 and 1.7 too low (MgO), and seven faces' affinities 0.3 and 0.4 eV off on average, and up to 0.9 and 1.2; the surface energy is untested."}, "notes": ["Layers, chains or molecules can stay where the learned potential left them, with forces under the limit, so the outer atoms' moves are unsure.", "The cut breaks no bond between nearest neighbours.", "The slab is bare and stoichiometric. A learned potential (PET-OMat) chose its cut and starting positions, from which r²SCAN+rVV10 relaxed it, with its middle held. A reconstruction may have been missed.", "The remaining notes are on the crystal's structure and ground state.", "The gap in r²SCAN+rVV10 is typically 20 to 30% too narrow, by our tests."], "values": {"surface_energy_J_per_m2": 0.11, "cleavage_energy_meV_per_A2": 14.1, "ionisation_energy_eV": 6.4, "electron_affinity_eV": 3.33, "ionisation_energy_hse06_eV": 6.77, "electron_affinity_hse06_eV": 3.08, "gap_at_face_eV": 3.07, "tensile_surface_stress_averaged_over_directions_N_per_m": 0.0, "outer_atoms_move_out_from_slab_middle_A": {"Se": 0.03}}, "structure": {"cell": {"a": 6.657, "b": 7.685, "c": 6.173, "beta": 108.12}, "sites": [["Si", "4e", 0.1267, 0.1316, 0.1242], ["Se", "4e", 0.2684, 0.129, 0.5122], ["S", "4e", 0.2099, 0.6148, 0.5143]], "relaxed_in": "r²SCAN+rVV10", "starting_structure": "a calculated one, made by putting other elements into a structure from the Materials Project or the Crystallography Open Database and relaxing it with the learned potential PET-OMat", "slab": {"atoms": 36, "thickness_A": 19.0, "surface_cell": {"a": 6.17, "b": 7.69, "gamma": 90.0}}}, "ground_state": {"method": "r²SCAN+rVV10", "program": "dft", "energy_above_hull_meV_per_atom": 5, "magnetic_order": "none"}, "run_times": {"this_property": ["The learned potential PET-OMat, first guess at the structure, which DFT may not use (12 atoms): 7 s on 4 vCPUs (Intel Xeon).", "The learned potential PET-OMat, screening and relaxations of candidate slabs (at most 128 atoms, 14 faces): 7.6 min on 16 vCPUs (AMD EPYC).", "r²SCAN+rVV10 relaxation in a fixed cell (24 atoms, 9 k-points, cell with vacuum, 5 steps): 19 s on 4 vCPUs (AMD EPYC 9R45).", "r²SCAN+rVV10 single point, 2 runs: 14 s (12 atoms, 48 k-points) and 23 s (24 atoms, 12 k-points, cell with vacuum) on 4 vCPUs (Intel Xeon).", "r²SCAN+rVV10 relaxation in a fixed cell (36 atoms, 9 k-points, cell with vacuum, 2 steps): 15 s on 16 vCPUs (AMD EPYC).", "r²SCAN+rVV10 single point (36 atoms, 12 k-points, cell with vacuum): 16 s on 16 vCPUs (AMD EPYC).", "r²SCAN+rVV10 single point (24 atoms, 4 k-points, cell with vacuum): 18 s on 4 vCPUs (AMD EPYC).", "r²SCAN+rVV10 single point with band energies (36 atoms, 12 k-points, bands at 16 k-points, cell with vacuum): 28 s on 16 vCPUs (AMD EPYC).", "r²SCAN+rVV10 single point with band energies, 2 runs (12 atoms, bands at 1 k-point): 8 s (20 k-points) and 9 s (24 k-points) on 4 vCPUs (AMD EPYC).", "HSE06 single point with band energies (12 atoms, 20 k-points, bands at 3 k-points): 13 s on 16 vCPUs (AMD EPYC).", "HSE06 single point (24 atoms, 4 k-points, cell with vacuum): 23 s on 16 vCPUs (AMD EPYC).", "Together these used 2.5 vCPU-hours."]}}